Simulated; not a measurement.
{"step": "Mo(NH)F6* → Mo(HF)NF5*", "face": "β-Mo₂N(001)", "about": "Part of a network of reactions for the thermal atomic layer deposition of Mo2N on itself. The slab was cut from the crystal at rev-vdW-DF2's lattice (a = 4.244, c = 7.987 Å), and is 10.3 Å thick, with its lowest 67% of atoms held and Mo and N outermost. In rev-vdW-DF2 it had the lowest surface energy of 12 endings with the film's own formula, of 8 low-index faces that aren't polar, each in its smallest cell. In rev-vdW-DF2's tests of this slab with Cl, CO and an adatom, a finer k-mesh than the energies' moved an energy of adsorption by up to 0.03 eV (1.3%), a wider cell (where the site was the same) by 0.01 eV (0.4%), and more held layers by 0.01 eV (0.6%), where the percentages are of those energies' mean size. In rev-vdW-DF2 3.5% of the bulk crystal's phonon modes are imaginary, down to 125i cm⁻¹, so it may distort, though this slab didn't. By that functional's static energies this ending would take up more N wherever the film is stable, so a lone fragment here binds to a face that would probably be partly covered. Vibrations are taken on a rigid slab, so by the reduced mass the stretch of a bond to one of its N, other than H's, can be a quarter or more too low. The film is taken to be this form of the crystal, though it may grow in another, or be amorphous.", "method": "Plane-wave PAW DFT in our DFT code. rev-vdW-DF2 made the structures and vibrations, from starts that learned potentials proposed, and r²SCAN+rVV10, optB88-vdW and RPBE are single points on those structures. optB88-vdW is close kin to rev-vdW-DF2, so their agreement shows little, and RPBE has no dispersion, so it binds large fragments too weakly. A star marks what is adsorbed. Each fragment is alone in its cell on a clean face, where a film that grows is crowded and rough. Energies are electronic, with no zero-point energy unless they say so. The slab is Mo72N36, with its lowest 72 atoms held, in a cell of 1.08 nm² by 27.5 Å, with a dipole correction. Its k-mesh is 2×2 shifted for structures and 3×3 shifted for energies, which are extrapolated from a Gaussian smearing of 0.2 eV. Each energy had a search for lower electronic states. rev-vdW-DF2's also tested for a magnet, and the other methods have spin only where it found one. Wavenumbers are with the slab held still, so by the reduced mass the stretch of a bond to one of its atoms is too low, by up to about half where that atom is much the lighter. Reactants and products are each at their lowest found, and apart, from runs that aren't among those timed here. Atoms count as bonded within 1.22 times the sum of their covalent radii plus 0.1 Å, and hollows of different stacking aren't told apart.", "search": "The learned potential PET-MAD began 36 scans and 80 guesses with the bonds half made, and refined the lowest, which it also tried at 24 other places. Another learned potential climbed from 32 copies of the lowest tops. DFT tried 2 of the lowest paths, and a lower one may exist. Moves between sites and conformers are taken to be faster than the step. One calculator jumped between all these structures, which is the likely cause of any warning on its trajectory's energy.", "known_errors": ["Against 15 barriers of small molecules on Ru, Rh, Ir and NiAl, derived from measurements (three are those of functionals that match molecular beams, one of them RPBE), the mean absolute error was 0.41 eV (46% of the mean size) in rev-vdW-DF2, 0.50 (55%) in r²SCAN+rVV10, 0.35 (39%) in optB88-vdW and 0.16 (18%) in RPBE. On average rev-vdW-DF2 put the 7 from the gas 0.56 eV (77%) too low, the 5 splittings on the surface 0.29 eV (31%) too low and the 3 recombinations 0.28 eV (22%) too high. In rev-vdW-DF2, 29 differences between them of over 0.2 eV (0.87 on average) were 58% off, and 86% had the right sign. So rev-vdW-DF2 missed our pass mark (0.2 eV and 25%, with differences under 50% off and 85% right in sign). RPBE met it. Trends between faces are barely tested. No measured case had a halogen, a precursor or a large ligand, or was on Mo or a silicide.", "In all 26 whole reactions that were checked against tabulated enthalpies (of metal halides, carbonyls and RuO₄), all four methods put the way from the gaseous precursor to the film too far uphill, by a mean 1.6 to 1.9 eV a molecule (47% to 57% of the mean size). Their spread doesn't show this error, and how it's shared among the steps is unknown.", "A random 162 steps were searched again on PET-MAD alone, about three times as hard and from another seed. In rev-vdW-DF2 its top was over 0.1 eV lower (about 14% of a typical barrier) in 24, and that much higher in 11. Only 10 of the lower ones were converged saddles that lead to the products, and those were at most 0.5 eV lower.", "As a test of the program alone, VASP made r²SCAN+rVV10 single points on the same structures for 1099 steps of smaller fragments without spin. Its barriers differed from our DFT code's by a mean 0.004 eV (0.6% of their mean size), and by at most 0.03."], "outcome": "The top is a saddle that was converged on DFT's forces, with a negative curvature along its mode. DFT relaxations from its two sides gave the structures before and after it. Those could stop at 0.05 eV/Å, so either may be a shelf and no true minimum.", "top_above_the_reactants_eV": {"rev-vdW-DF2": 0.81, "r²SCAN+rVV10": 1.02, "optB88-vdW": 0.88, "RPBE": 0.81, "range": "0.21 eV, 24% of their mean size (0.21 eV without RPBE)"}, "rates": {"about": "By transition-state theory, at kT/h over the highest in free energy of the top and the two sides, with no tunnelling, diffusion or count of equivalent paths. Where two fragments meet, a constant is per site, and is to be multiplied by both coverages. The adsorbate's atoms vibrate harmonically on a rigid slab, with imaginary modes and those under 50 cm⁻¹ raised to that, which understates the entropy of what is loosely bound.", "°C": [200, 300, 400], "forward": {"rev-vdW-DF2_zero_point_change_to_the_top_eV": -0.12, "rev-vdW-DF2_prefactor_over_the_top_at_300_°C_per_s": "6.5e+12", "log10_rate_constant_per_s": {"rev-vdW-DF2": [5.4, 6.8, 7.7], "r²SCAN+rVV10": [3.2, 4.9, 6.1], "optB88-vdW": [4.8, 6.2, 7.2], "RPBE": [5.5, 6.8, 7.7], "range": [2.3, 1.9, 1.6], "range_without_RPBE": [2.2, 1.9, 1.6]}}}, "in_rev-vdW-DF2": {"apart": {"Mo(NH)F6*": "F to 1 Mo (×3); N to 1 Mo"}, "along_the_path": {"before": {"eV_against_the_top_on_the_structures_mesh": -0.81, "parting_N8–H9_Å": 1.03, "forming_F2–H9_Å": 2.15, "bonded": "F to 1 Mo (×3); N to 1 Mo"}, "top": {"eV_against_the_top_on_the_structures_mesh": 0.0, "parting_N8–H9_Å": 1.23, "forming_F2–H9_Å": 1.21, "bonded": "F to 1 Mo (×3); N to 1 Mo"}, "after": {"eV_against_the_top_on_the_structures_mesh": -1.57, "parting_N8–H9_Å": 1.51, "forming_F2–H9_Å": 1.04, "bonded": "Mo to 1 Mo; F to 1 Mo (×4); N to 1 Mo"}}, "at_the_top": {"bonds_to_the_slab_Å": {"F3–Mo(s)": [2.0], "F5–Mo(s)": [2.0], "F6–Mo(s)": [2.24], "N8–Mo(s)": [2.0]}, "own_bonds_Å": {"Mo1–F2": 2.23, "Mo1–F3": 2.2, "Mo1–F4": 1.85, "Mo1–F5": 2.21, "Mo1–F6": 2.02, "Mo1–F7": 1.85, "Mo1–N8": 1.86, "Mo1–H9": 2.16, "F2–H9": 1.21, "N8–H9": 1.23}, "bader_charge_e": -1.75, "bader_charges_e": {"Mo1": 2.57, "F2": -0.66, "F3": -0.68, "F4": -0.54, "F5": -0.68, "F6": -0.68, "F7": -0.54, "N8": -1.12, "H9": 0.57}, "work_function_eV": {"clean": 4.15, "with_it": 5.96}, "d_band_centre_of_the_bonded_atoms_when_clean_eV": -0.3, "moment_of_the_cell_μB": 0.29, "largest_move_of_a_slab_atom_Å": 0.29, "wavenumbers_cm-1": "973i 24 69 74 127 135 170 176 204 226 239 251 263 271 293 303 348 361 417 481 482 587 633 688 731 897 1664", "structure_Å": "Mo1 0.00 0.00 2.75; F2 -1.46 1.19 3.95; F3 -1.24 -1.52 1.74; F4 1.07 0.77 4.05; F5 1.52 1.26 1.74; F6 1.30 -1.26 1.85; F7 -0.60 -1.19 4.04; N8 -1.09 1.09 1.71; H9 -1.60 1.45 2.77; Mo(s) -1.41 -1.69 -0.24; Mo(s) 1.71 1.43 -0.24; Mo(s) 1.64 -1.62 -0.33; Mo(s) -1.32 1.34 -0.26"}}, "notes": ["Mo(HF)NF5* has no energy, as it relaxed to MoNF5* + HF*.", "Past the top further bonds part, to give MoNF5* + HF*, so the path doesn't end at the equation's products, and any backward rate follows only from detailed balance."], "doubts": ["Some of these results are doubtful; see the notes after them."], "notes_on_the_results": {"doubts": ["Mo(NH)F6* has a moment in r²SCAN+rVV10 that differs from rev-vdW-DF2's by over 2 μB, so that energy may include the slab's own magnetism.", "The top has a moment in r²SCAN+rVV10 that differs from rev-vdW-DF2's by over 2 μB, so that energy may include the slab's own magnetism."]}, "run_times": ["a search for a fragment's poses with the learned potential PET-MAD (117 atoms): 1,804 s on 16 vCPUs (Intel Xeon).", "a search for a step's saddles with the learned potential PET-MAD (117 atoms): 5,462 s on 16 vCPUs (AMD EPYC).", "rev-vdW-DF2 search for a saddle and its ends in our DFT code, with the learned potential PET-MAD choosing the steps, 2 runs (117 atoms): 6,041 to 9,881 s each on 16 vCPUs (Intel Xeon).", "rev-vdW-DF2 relaxation of a slab in our DFT code (108 atoms): 56 s on 16 vCPUs (AMD EPYC).", "rev-vdW-DF2 single point on a slab in our DFT code, with a search for lower electronic states, 2 runs (108 atoms): 31 to 1,487 s each on 16 vCPUs (AMD EPYC, Intel Xeon).", "r²SCAN+rVV10 single point on a slab in our DFT code, with a search for lower electronic states (108 atoms): 227 s on 16 vCPUs (AMD EPYC).", "optB88-vdW single point on a slab in our DFT code, with a search for lower electronic states (108 atoms): 95 s on 16 vCPUs (Intel Xeon).", "RPBE single point on a slab in our DFT code, with a search for lower electronic states (108 atoms): 122 s on 16 vCPUs (Intel Xeon).", "searches for saddles and their ends with a learned potential, and not DFT (117 atoms): 29 s on one shared H100.", "rev-vdW-DF2 single point on a slab in our DFT code, with a search for lower electronic states (117 atoms): 510 s on 32 vCPUs (Intel Xeon).", "r²SCAN+rVV10 single point on a slab in our DFT code, with a search for lower electronic states (117 atoms): 2,451 s on 32 vCPUs (AMD EPYC).", "optB88-vdW single point on a slab in our DFT code, with a search for lower electronic states (117 atoms): 233 s on 32 vCPUs (AMD EPYC).", "RPBE single point on a slab in our DFT code, with a search for lower electronic states (117 atoms): 243 s on 32 vCPUs (AMD EPYC).", "rev-vdW-DF2 force constants of an adsorbate by finite differences in our DFT code, 2 runs (117 atoms): 1,460 to 1,526 s each on 16 vCPUs (AMD EPYC, Intel Xeon)."]}